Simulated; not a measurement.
{"formula": "Zn6As5", "space_group": "R-3c", "property": "electric field gradients and quadrupole couplings", "method": {"name": "r²SCAN", "program": "dft", "known_error": "In our tests on 74 crystals, 83 quadrupole couplings of various elements lay typically 10% from the measured ones, and within 25% four times in five, though small ones can be far off."}, "notes": ["The gradients are for atoms at rest. Vzz is the tensor's principal value of largest size. A coupling is the size of eQVzz/h, for the isotope's tabulated quadrupole moment Q (Stone, IAEA, INDC(NDS)-0833, 2021). A site's number counts its element's sites in the structure's order."], "caution": "Some of these results are doubtful; see the notes after them.", "structure": {"cell": {"a": 11.416, "c": 11.233}, "sites": [["Zn", "36f", 0.0781, 0.2382, 0.4071], ["As", "12c", 0, 0, 0.1433], ["As", "18e", 0.349, 0, 0.25]], "relaxed_in": "r²SCAN", "starting_structure": "a guess, made by putting other elements into another crystal's structure, and relaxing or resizing it with learned potentials"}, "values": {"sites": {"Zn": {"Vzz_1e21_V_per_m2": -4.06, "asymmetry": 0.18, "isotope": "67Zn", "quadrupole_coupling_size_MHz": 12.0, "highest_NQR_line_MHz": 3.57}, "As1": {"Vzz_1e21_V_per_m2": 14.4, "asymmetry": 0.0, "Vzz_axis": "along c (towards a neighbouring As)", "isotope": "75As", "quadrupole_coupling_size_MHz": 108, "highest_NQR_line_MHz": 54.1}, "As2": {"Vzz_1e21_V_per_m2": -6.07, "asymmetry": 0.81, "Vzz_axis": "at right angles to c", "isotope": "75As", "quadrupole_coupling_size_MHz": 45.6, "highest_NQR_line_MHz": 25.2}}}, "ground_state": {"method": "r²SCAN", "program": "dft", "energy_above_hull_meV_per_atom": 59, "magnetic_order": "none"}, "notes_on_the_results": {"notes": ["By Löwdin's projections, As1's p orbital along the axis of Vzz holds 1.07 electrons, and the two across it 1.48 each on average; As2's p orbital along the axis of Vzz holds 1.55 electrons, and the two across it 1.48 each on average. These counts move charge from anions to cations, so they compare only between sites with like neighbours, and to about 0.03 electron. In our tests such counts followed large changes of a gradient, but not always those of about 10%.", "At Zn, a coarser mesh of k-points may change the gradient by up to a quarter, or by 0.04 × 10²¹ V/m² where it is small.", "Where the asymmetry is near 1, Vzz's sign and axis say little.", "The remaining notes are on the crystal's structure and ground state.", "The ground state's Fermi level lies about 0.7 eV below a gap of about 0.9 eV, with 2 holes between them for every 22 atoms."]}, "run_times": {"this_property": ["r²SCAN single point with electric field gradients, 2 runs (22 atoms): 20 s (250 k-points) and 36 s (540 k-points) on 16 vCPUs (Intel Xeon).", "r²SCAN single point (22 atoms, 250 k-points): 13 s on 16 vCPUs (AMD EPYC).", "Together these used 18 vCPU-minutes."]}}